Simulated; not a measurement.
{"formula": "Sr7H12Br2", "space_group": "P-6", "property": "relaxed structure and formation energy", "method": {"name": "r²SCAN", "program": "dft", "known_error": "On compounds other than oxides and halides in our tests, it missed measured formation enthalpies by 0.06 eV per atom and volumes by 1.6% on average. Its competing phases and elements may have used one too. Put on one zero, their energies agreed within 0.13 meV per atom in nine of ten, but about one magnetic run in fifty ended in another state."}, "notes": ["A learned potential took the relaxation's first steps, and DFT finished it. No distortion of lower symmetry was looked for, except any that an order of spins or orbitals brings, so the crystal may be unstable against one.", "The hull is built from a list of measured and predicted phases of these elements, in the same method. Most of those were relaxed by a learned potential and then loosely by DFT, which in a few left the potential's cell as it was.", "The formation energy leaves out zero-point energy, which matters with so much hydrogen.", "A label such as Sr1 counts that element's sites, in the structure's order.", "Our list of phases has no other structure of this formula, so none was compared.", "The gap in r²SCAN is typically 20 to 30% too narrow, by our tests."], "values": {"formation_energy_eV_per_atom": -0.939, "energy_above_hull_meV_per_atom": 0, "cohesive_energy_eV_per_atom": 3.0, "band_gap_eV": 4.27, "gap_is_direct": false, "least_direct_gap_eV": 4.38, "density_g_per_cm3": 3.73, "volume_Å3_per_atom": 16.67, "magnetic_order": "none", "dimensions_of_bonding": 3, "is_polar": false, "nearest_neighbours_Å": {"Sr–H": 2.4, "Sr–Br": 3.19}, "neighbours": {"Sr1": "9 H (3 at 2.40 and 6 at 2.73 Å) [SrH₉ tricapped trigonal prism]", "Sr2": "7 H at 2.41 to 2.83 Å and 2 Br at 3.19 Å (Br–Sr–Br 78°) [1 more Br at 4.03 Å]", "Sr3": "7 H at 2.48 to 2.61 Å and 2 Br at 3.23 Å (Br–Sr–Br 77°)", "H1": "4 Sr (1 at 2.40, 1 at 2.41 and 2 at 2.48 Å)", "H2": "4 Sr (1 at 2.53 and 3 at 2.56 Å)", "H3": "4 Sr (2 at 2.46, 1 at 2.54 and 1 at 2.61 Å)", "H4": "5 Sr (1 at 2.58, 2 at 2.73 and 2 at 2.83 Å)", "Br1": "6 Sr at 3.23 Å", "Br2": "6 Sr at 3.19 Å"}, "shortest_distances_of_other_pairs_Å": {"Sr–Sr": 3.7}, "lowest_mixture_of_other_formulas": [{"formula": "SrH2", "space_group": "Pnma", "share_of_atoms": 0.714, "formation_energy_eV_per_atom": -0.661, "structure_is_from": "the Materials Project"}, {"formula": "SrHBr", "space_group": "P4/nmm", "share_of_atoms": 0.286, "formation_energy_eV_per_atom": -1.609, "structure_is_from": "the Materials Project"}], "energy_above_that_mixture_meV_per_atom": -7}, "structure": {"cell": {"a": 10.047, "c": 4.003}, "sites": [["Sr", "1a", 0, 0, 0], ["Sr", "3j", 0.4079, 0.1001, 0], ["Sr", "3k", 0.1098, 0.7169, 0.5], ["H", "3j", 0.121, 0.2746, 0], ["H", "3j", 0.4236, 0.3622, 0], ["H", "3k", 0.0501, 0.4396, 0.5], ["H", "3k", 0.2135, 0.1088, 0.5], ["Br", "1c", "1/3", "2/3", 0], ["Br", "1f", "2/3", "1/3", 0.5]], "relaxed_in": "r²SCAN", "before_relaxation": {"source": "a calculated one from the Materials Project", "space_group": "P-6", "cell": {"a": 10.047, "c": 4.016}, "sites": [["Sr", "1a", 0, 0, 0], ["Sr", "3j", 0.4081, 0.1001, 0], ["Sr", "3k", 0.1099, 0.7175, 0.5], ["H", "3j", 0.1212, 0.2749, 0], ["H", "3j", 0.423, 0.3612, 0], ["H", "3k", 0.0505, 0.4403, 0.5], ["H", "3k", 0.2128, 0.1074, 0.5], ["Br", "1c", "1/3", "2/3", 0], ["Br", "1f", "2/3", "1/3", 0.5]]}}, "notes_on_the_results": {"notes": ["Through its 9 H, Sr1 shares faces with 5 Sr, edges with 6 Sr, and corners with 6 Sr. Through its 7 H and 2 Br, Sr2 shares faces with 5 Sr, edges with 6 Sr, and corners with 6 Sr. Through its 7 H and 2 Br, Sr3 shares faces with 4 Sr, edges with 8 Sr, and corners with 4 Sr.", "The formation energy is relative to fcc Sr (ferromagnetic in r²SCAN, unlike the real metal; the moments lower that metal by about 8 meV per Sr atom), H₂ molecules and solid Br₂.", "The relaxed crystal is itself among the listed phases, one from the Materials Project, and the Materials Project or the COD lists a sample in its space group.", "No moments survive from a start with parallel spins.", "The band gap is indirect, from Γ to H. The least direct gap lies at a point near k = (0.17, 0, 0). Here k is in the reciprocal axes of the conventional cell."]}, "run_times": {"relaxation_and_ground_state": ["r²SCAN single point, 2 runs (21 atoms): 17 s (144 k-points) and 22 s (54 k-points, spin-polarised) on 4 vCPUs (AMD EPYC).", "r²SCAN relaxation (21 atoms, 54 k-points, 4 steps): 10 s on 16 vCPUs (AMD EPYC).", "r²SCAN single point with band energies, 2 runs (21 atoms, 54 k-points): 8 s (bands at 37 k-points) and 12 s (bands at 32 k-points) on 16 vCPUs (AMD EPYC).", "Together these used 11 vCPU-minutes."]}}